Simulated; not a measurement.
{"formula": "K2U2O7", "space_group": "P2_1/c", "property": "Seebeck coefficient against doping and temperature", "of": {"carriers": "holes"}, "method": {"name": "Boltzmann equation at a constant relaxation time, on HSE06's bands with spin–orbit coupling, as our own script fitted them to its levels and r²SCAN's", "program": "The DFT code and BoltzTraP2 26.3.1", "known_error": "In our only tests with gaps over 1 eV in r²SCAN, on three oxides and TiCoSb, whose gaps reach 2.2 eV, it fell short of all 14 measured coefficients, typically by a third. Our checks add no k-points between the lines that a note describes, so a value can occasionally be off by several times what they show, above all where many bands cross near an edge, as in a supercell."}, "notes": ["Each mass is that of one parabolic band with as many holes and the same conductivity or Seebeck coefficient.", "The values without an axis are for grains of all orientations side by side. In so low a symmetry the axes are the conductivity's principal ones, which are found anew at each doping and temperature.", "While one sign of carrier conducts, the coefficient depends on how the relaxation time changes with energy, and not on its length. The second set of values has scattering in proportion to the density of states, which in doped crystals missed measurements by more, nearly always falling short, and sometimes had the wrong sign.", "The highest power factor is sought among the dopings of 10¹⁷ to 10²¹ per cm³ that give the coefficient the carriers' own sign, and leave the Fermi level within 0.5 eV of the gap.", "Doping only moves the Fermi level in the static crystal's bands, which is crude at 10²¹ per cm³. Phonon drag and polarons are left out, and whether the crystal can be so doped or so heated isn't calculated.", "The remaining notes are on the crystal's structure and ground state.", "Where empty 5f levels set the gap, that in r²SCAN can be far narrower than a hybrid functional's, and we haven't tested it against measurement.", "With spin–orbit coupling a gap in r²SCAN is usually too narrow, so it needn't be nearer the real one than the gap without."], "caution": "Some of these results are doubtful; see the notes after them.", "structure": {"cell": {"a": 7.02, "b": 8.006, "c": 6.972, "beta": 109.76}, "sites": [["K", "4e", 0.4941, 0.1191, 0.2287], ["U", "4e", 0.0064, 0.6228, 0.7776], ["O", "2a", 0, 0, 0], ["O", "4e", 0.0173, 0.6383, 0.1098], ["O", "4e", 0.2748, 0.1376, 0.8155], ["O", "4e", 0.2876, 0.6202, 0.8713]], "relaxed_in": "r²SCAN", "starting_structure": "a measured one from the Crystallography Open Database"}, "values": {"net_doping_per_cm3": [1e+18, 1e+19, 1e+20, 1e+21], "seebeck_coefficient_microvolt_per_K": {"300 K": [649, 451, 257, 92], "600 K": [729, 531, 334, 144], "900 K": [765, 567, 369, 173]}, "seebeck_coefficient_with_scattering_by_density_of_states_microvolt_per_K": {"300 K": [597, 399, 208, 54], "600 K": [682, 483, 287, 104], "900 K": [727, 528, 331, 139]}, "seebeck_coefficient_by_axis_microvolt_per_K": {"best conducting": {"300 K": [647, 450, 260, 101], "600 K": [736, 538, 341, 150], "900 K": [771, 573, 374, 177]}, "second": {"300 K": [642, 444, 246, 69], "600 K": [701, 502, 304, 108], "900 K": [null, null, null, 198]}, "third": {"300 K": [664, 466, 272, null], "600 K": [755, 557, 360, null], "900 K": [null, null, null, 134]}}, "conductivity_over_relaxation_time_1e18_per_ohm_m_s": {"300 K": [0.0081, 0.081, 0.8, 7.1], "600 K": [0.0068, 0.068, 0.68, 6.0], "900 K": [0.0056, 0.056, 0.56, 5.0]}, "conductivity_over_relaxation_time_by_axis_1e18_per_ohm_m_s": {"best conducting": {"300 K": [0.0097, 0.096, 0.95, 9.0], "600 K": [0.0085, 0.085, 0.85, 7.9], "900 K": [0.0073, 0.073, 0.72, 6.6]}, "second": {"300 K": [0.0095, 0.095, 0.92, 7.2], "600 K": [0.0068, 0.068, 0.67, 5.2], "900 K": [0.0049, 0.049, 0.48, 4.6]}, "third": {"300 K": [0.0051, 0.051, 0.52, null], "600 K": [0.0051, 0.051, 0.51, null], "900 K": [0.0048, 0.048, 0.48, 3.9]}}, "fermi_level_below_the_valence_band_top_eV": {"300 K": [-0.13, -0.07, -0.01, 0.09], "600 K": [-0.32, -0.2, -0.08, 0.07], "900 K": [-0.53, -0.35, -0.17, 0.03]}, "conductivity_mass_in_electron_masses": {"300 K": [3.5, 3.5, 3.5, 3.9], "600 K": [4.1, 4.1, 4.2, 4.7], "900 K": [5.0, 5.0, 5.1, 5.6]}, "seebeck_mass_in_electron_masses": {"300 K": [3.3, 3.3, 3.3, 3.3], "600 K": [3.1, 3.1, 3.1, 2.9], "900 K": [2.7, 2.7, 2.7, 2.5]}, "highest_power_factor_over_relaxation_time_1e10_W_per_m_K2_s": {"300 K": 7.0, "600 K": 13, "900 K": 15}, "doping_at_that_power_factor_per_cm3": {"300 K": 4e+20, "600 K": 7e+20, "900 K": 8e+20}, "seebeck_coefficient_at_that_power_factor_microvolt_per_K": {"300 K": 146, "600 K": 174, "900 K": 189}, "gap_of_these_bands_eV": 3.11}, "ground_state": {"method": "r²SCAN", "program": "dft", "energy_above_hull_meV_per_atom": 0, "magnetic_order": "none"}, "notes_on_the_results": {"notes": ["Those differ slightly, which adds to the error of any difference between the runs, and can by itself fail a check.", "The bands are r²SCAN's, corrected by a fit to HSE06's own levels at 48 k-points. Near the edges the fit misses a point that is left out of it by about 9 meV, on average.", "The bands have a gap of 3.11 eV, against a gap of 1.55 eV in r²SCAN with spin–orbit coupling. HSE06 places f bands only roughly, so these results would be unreliable if the narrow f bands of U lay near a band edge, which this calculation doesn't tell.", "Within 0.3 eV of their top, the valence bands have maxima at Γ (one valley) and at the zone-boundary point k = (0, 0, 0.5) (one valley, 0.26 eV lower). Here k is in the reciprocal axes of the conventional cell. Valleys with a barrier of under 15 meV between them count as one. Where two bands cross, the interpolation can make the crossing look like a valley.", "The sums count the calculated bands' states within 1.2 eV of the band edges, with BoltzTraP2's limit on the Fermi function's argument (fd._FD_XMAX) set to 60. For the second set, our script finds the mean squared velocity at each energy in bins of 0.005 meV, on up to eight randomly shifted k-meshes.", "BoltzTraP2 interpolated the bands from 432 k-points that symmetry leaves distinct, and misses further points near the edges by about 1 meV. The crystal's lattice planes lie up to 8.0 Å apart, so each k-point near a band edge was put on a line of 16 across the zone, at right angles to those planes. As a check, the sums were repeated with lines of half as many, and with a Fourier series that is smoother from one line to the next, each time with other random shifts. That changes the given tables of Seebeck coefficients and conductivities by 5% or less, with a coefficient's size taken as at least 86 μV/K and at most 500. Any that it changes by over 5%, or doesn't give, is null, as is an axis's coefficient wherever its conductivity is. So is any mass or power factor that rests on one, or itself changes by over 10%, or whose best doping isn't settled.", "The remaining notes are on the crystal's structure and ground state.", "Its volume ends 5% larger than in the measured structure from which it began, which is beyond the usual error.", "The crystal's relaxation began in space group P2_1 with 22 atoms in the primitive cell, and ended within 0.03 Å of the higher symmetry of space group P2_1/c."]}, "run_times": {"this_property": ["r²SCAN+SOC single point with band energies, 5 runs (22 atoms, 36 k-points): from 39 s (bands at 6 k-points) to 2.4 min (bands at 66 k-points) on 16 vCPUs, summing to 7.9 min.", "Gaussian-process model of a hybrid's correction to the bands, 4 runs: 2 to 3 s each on 4 vCPUs (AMD EPYC), summing to 10 s.", "HSE06+SOC single point with band energies, 3 runs (22 atoms, 8 k-points, light settings): from 23 min to 34 min (both of those: bands at 12 k-points) on 32 vCPUs (Intel Xeon), summing to 87 min.", "r²SCAN+SOC single point with band energies, 4 runs (22 atoms, 36 k-points): from 5.8 min to 15 min (both of those: bands at 71 k-points) on 16 vCPUs (Intel Xeon), summing to 44 min.", "BoltzTraP2, band interpolation and Boltzmann transport, 3 runs (22 atoms, 17 bands): from 19 s (218 irreducible k-points) to 24 s (432 irreducible k-points) on 4 vCPUs (Intel Xeon), summing to 65 s.", "BoltzTraP2, band interpolation and search for valleys (22 atoms, 17 bands, 155 irreducible k-points): 3 s on 4 vCPUs (Intel Xeon).", "Together these used 60 vCPU-hours."]}}